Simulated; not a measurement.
{"formula": "ZrVO4", "space_group": "Cmmm", "property": "electric field gradients and quadrupole couplings", "method": {"name": "r²SCAN+U (U = 1 eV on V)", "program": "dft", "known_error": "In our tests on 74 crystals, none a known magnet or with a U, 83 quadrupole couplings lay typically 10% from the measured ones, but small ones can be far off, and in four salts with nearly degenerate d orbitals Fe's Mössbauer splittings were mostly 1.6 to 3 times too large."}, "notes": ["The gradients are for atoms at rest. Vzz is the tensor's principal value of largest size. A coupling is the size of eQVzz/h, for the isotope's tabulated quadrupole moment Q (Stone, IAEA, INDC(NDS)-0833, 2021). A site's number counts its element's sites in the structure's order.", "The gradients are those of the magnetic state, whose order, uneven filling of the orbitals or slight distortion can give a site a gradient or an asymmetry that the structure's symmetry forbids. Where it makes a site's atoms differ, the largest is given. An NQR line leaves out the hyperfine field of that order, which would split it.", "The remaining notes are on the crystal's structure and ground state.", "r²SCAN+U can choose the wrong magnetic order, or give one to a crystal that really has none.", "A U can give moments to a compound with one d electron that really has none, as it does the metal SrVO₃, and VO₂, whose ions really pair."], "caution": "The crystal's structure or ground state is in some doubt; see the notes after the results.", "structure": {"cell": {"a": 6.51, "b": 6.636, "c": 3.149}, "sites": [["Zr", "2a", 0, 0, 0], ["V", "2c", 0.5, 0, 0.5], ["O", "4h", 0.2104, 0, 0.5], ["O", "4i", 0, 0.3149, 0]], "relaxed_in": "r²SCAN+U (U = 1 eV on V)", "starting_structure": "a calculated one from the Alexandria database"}, "values": {"sites": {"Zr": {"Vzz_1e21_V_per_m2": 5.03, "asymmetry": 0.35, "isotope": "91Zr", "quadrupole_coupling_size_MHz": 21.4, "highest_NQR_line_MHz": 6.27}, "V": {"Vzz_1e21_V_per_m2": 5.75, "asymmetry": 0.46, "Vzz_axis": "along a (towards a neighbouring O)", "isotope": "51V", "quadrupole_coupling_size_MHz": 7.23, "highest_NQR_line_MHz": 1.52}, "O1": {"Vzz_1e21_V_per_m2": 3.26, "asymmetry": 0.07, "isotope": "17O", "quadrupole_coupling_size_MHz": 2.02, "highest_NQR_line_MHz": 0.605}, "O2": {"Vzz_1e21_V_per_m2": 3.24, "asymmetry": 0.45, "isotope": "17O", "quadrupole_coupling_size_MHz": 2.0, "highest_NQR_line_MHz": 0.58}}}, "ground_state": {"method": "r²SCAN+U", "program": "dft", "energy_above_hull_meV_per_atom": 100, "magnetic_order": "antiferromagnetic", "kind_of_order_is_decided_in_this_method": false}, "notes_on_the_results": {"notes": ["By Löwdin's projections, V's d orbitals hold 3.08 electrons, and dxy + dx²−y² − (dxz + dyz)/2 − dz² is +0.60, with z along the axis of Vzz. These counts move charge from anions to cations, so they compare only between sites with like neighbours, and to about 0.03 electron. A positive imbalance makes Vzz more positive, but uneven p orbitals, which aren't counted, often outweigh it.", "The remaining notes are on the crystal's structure and ground state.", "Another structure of this formula, one from Alexandria in space group P2/c, lies 94 meV per atom below the crystal.", "The magnetic order is undecided, since the lowest states are too close to rank with confidence.", "The gap depends on the order: in r²SCAN+U and on the same k-points, another state, with a net moment of 1.0 μB per formula unit, has a gap that is 0.12 eV narrower.", "The electrons with a U may settle in several states, and this is the lowest that a search found in this cell."]}, "run_times": {"this_property": ["r²SCAN+U single point with electric field gradients (24 atoms, 128 k-points, spin-polarised): 17 s on 16 vCPUs (AMD EPYC).", "r²SCAN+U single point (24 atoms, 128 k-points, spin-polarised): 24 s on 16 vCPUs (AMD EPYC).", "Together these used 11 vCPU-minutes."]}}